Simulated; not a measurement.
{"formula": "SrIrIn3Ga", "space_group": "Pmma", "property": "electric field gradients and quadrupole couplings", "method": {"name": "r²SCAN", "program": "dft", "known_error": "These runs use's own PAW data, which differ from the ground state's."}, "notes": ["The gradients are for atoms at rest. Vzz is the tensor's principal value of largest size. A coupling is the size of eQVzz/h, for the isotope's tabulated quadrupole moment Q (Stone, IAEA, INDC(NDS)-0833, 2021). A site's number counts its element's sites in the structure's order.", "Spin–orbit coupling is left out, which can move the gradients at and beside Ir and In. In our tests it moved some heavy elements' by next to nothing, and Bi's in Bi₂Se₃ by over half."], "caution": "Some of these results are doubtful; see the notes after them.", "values": {"sites": {"Sr": {"Vzz_1e21_V_per_m2": -4.23, "asymmetry": 0.97, "isotope": "87Sr", "quadrupole_coupling_size_MHz": 31.2, "highest_NQR_line_MHz": 4.78}, "Ir": {"Vzz_1e21_V_per_m2": -2.99, "asymmetry": 0.81, "Vzz_axis": "along c", "isotope": "191Ir", "quadrupole_coupling_size_MHz": 58.9, "highest_NQR_line_MHz": 32.5}, "In1": {"Vzz_1e21_V_per_m2": -30.5, "asymmetry": 0.14, "isotope": "115In", "quadrupole_coupling_size_MHz": 570, "highest_NQR_line_MHz": 94.9}, "In2": {"Vzz_1e21_V_per_m2": 11.1, "asymmetry": 0.13, "isotope": "115In", "quadrupole_coupling_size_MHz": 206, "highest_NQR_line_MHz": 34.4}, "Ga": {"Vzz_1e21_V_per_m2": 7.57, "asymmetry": 0.62, "isotope": "69Ga", "quadrupole_coupling_size_MHz": 31.3, "highest_NQR_line_MHz": 16.6}}}, "structure": {"cell": {"a": 8.784, "b": 4.205, "c": 7.524}, "sites": [["Sr", "2e", 0.25, 0, 0.3754], ["Ir", "2e", 0.25, 0, 0.8181], ["In", "2a", 0, 0, 0], ["In", "4j", 0.0674, 0.5, 0.6874], ["Ga", "2f", 0.25, 0.5, 0.0371]], "relaxed_in": "r²SCAN", "starting_structure": "a calculated one from the Open Quantum Materials Database"}, "ground_state": {"method": "r²SCAN", "program": "dft", "energy_above_hull_meV_per_atom": 67, "magnetic_order": "none"}, "notes_on_the_results": {"notes": ["At Ir, a coarser mesh of k-points changes the gradient by 11%.", "By Löwdin's projections in the DFT code, Ir's d orbitals hold 8.18 electrons, and dxy + dx²−y² − (dxz + dyz)/2 − dz² is −0.07, with z along the axis of Vzz. These counts move charge from anions to cations, so they compare only between sites with like neighbours, and to about 0.03 electron. A positive imbalance makes Vzz more positive, but uneven p orbitals, which aren't counted, often outweigh it.", "The gradient at Ir is less sure than the known error says.", "At Sr, In1, In2 and Ga, a coarser mesh of k-points may change the gradient by up to a quarter, or by 0.04 × 10²¹ V/m² where it is small.", "Where the asymmetry is near 1, Vzz's sign and axis say little.", "The remaining notes are on the crystal's structure and ground state.", "The crystal lies 67 meV per atom above another structure of this formula, one from OQMD in space group Pmma too but with its atoms arranged differently."]}, "run_times": {"this_property": ["r²SCAN single point with electric field gradients (12 atoms, 660 k-points): 2.0 min on 4 vCPUs (Intel Xeon).", "r²SCAN single point with electric field gradients on a coarser k-mesh as a check (12 atoms, 320 k-points): 26 s on 4 vCPUs (Intel Xeon).", "r²SCAN single point (12 atoms, 320 k-points): 26 s on 16 vCPUs (Intel Xeon).", "Together these used 17 vCPU-minutes."]}}